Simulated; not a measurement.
{"formula": "BeZnSi2As4", "space_group": "I-4", "property": "electronic permittivity and Born charges", "method": {"name": "HSE06 perturbation theory, with the ions held, on the structure from r²SCAN", "program": "dft", "known_error": "In our tests of HSE06 on 19 crystals without moments, the electronic permittivity was typically 2% from the measured one, and at worst 35% too low."}, "notes": ["Those differ slightly, which adds to the error of any difference between the runs, and can by itself fail a check.", "The structure's stability wasn't tested in HSE06.", "The remaining notes are on the crystal's structure and ground state.", "The gap in r²SCAN is typically 20 to 30% too narrow, by our tests."], "caution": "Some of these results are doubtful; see the notes after them.", "values": {"electronic_permittivity": null, "refractive_index": null, "principal_refractive_indices": null, "birefringence": null, "reflectance_below_the_gap": null, "electronic_polarisability_Å3_per_formula_unit": null, "electronic_permittivity_tensor": null, "born_charges_e": null}, "structure": {"cell": {"a": 5.464, "c": 10.814}, "sites": [["Be", "2a", 0, 0, 0], ["Zn", "2c", 0, 0.5, 0.25], ["Si", "2b", 0, 0, 0.5], ["Si", "2d", 0, 0.5, 0.75], ["As", "8g", 0.2374, 0.248, 0.8802]], "relaxed_in": "r²SCAN", "starting_structure": "a calculated one from the Open Quantum Materials Database"}, "ground_state": {"method": "r²SCAN", "program": "dft", "energy_above_hull_meV_per_atom": 10, "magnetic_order": "none"}, "notes_on_the_results": {"notes": ["The numbers that follow are only as calculated, and are too unsure to count as results. The response to a field didn't converge with the k-points of our usual mesh, nor with those of a finer one.", "Electronic permittivity ε∞, with the ions held: 9.67 in the plane of a and b and 9.85 along c, with a mean of 9.73. Well below the gap and above the vibrations, the mean gives a refractive index of 3.119, and the birefringence is 0.029, with the higher index for a field along c.", "Born charges in e, as means over directions: Be +1.24 (principal values +1.02, +1.35 and +1.35), Zn +1.61, Si1 +1.82, Si2 +1.69 (principal values +1.57, +1.57 and +1.94), As −1.59 (principal values −1.80, −1.53 and −1.44).", "Where the gap without exact exchange is narrow or closed, as it is here, HSE06's electronic permittivity can be far off."]}, "run_times": {"this_property": ["HSE06 single point (8 atoms, 4×4×4 k-mesh): 16 s on 16 vCPUs (AMD EPYC).", "HSE06 DFPT permittivity and Born charges with their ground state (8 atoms, 4×4×4 k-mesh): 5.0 min on 16 vCPUs (AMD EPYC).", "HSE06 DFPT permittivity and Born charges with their ground state (8 atoms, 245 k-points): 49 min on 32 vCPUs (AMD EPYC).", "r²SCAN DFPT permittivity and Born charges with their ground state (8 atoms, 4×4×4 k-mesh): 1.7 min on 4 vCPUs (AMD EPYC).", "r²SCAN DFPT permittivity and Born charges with their ground state, 2 runs (8 atoms): 17 s (245 k-points) and 45 s (128 k-points, 432-point k-mesh for the density and further k-points of its own for the field's response) on 16 vCPUs (AMD EPYC).", "Together these used 28 vCPU-hours."]}}